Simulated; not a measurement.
{"formula": "Ca2Ir4SnGe3", "space_group": "P-4m2", "property": "Bader charges", "method": {"name": "r²SCAN, with Bader's analysis of the density", "program": "our DFT code", "known_error": "In our tests on over 100 crystals, our DFT code's and VASP's mean charges of an element differed by 0.01 e in the median, and by about 0.3 e at most, in perchlorates, where our DFT code's match a calculation with all the electrons."}, "notes": ["Sites are numbered by element in the order of the structure's list, and are given only where an element's atoms differ by 0.05 e or more.", "A Bader charge is not an oxidation state: in a salt it's usually smaller, and in an alloy it also counts how the atoms share the space.", "Our own script averages the atoms' charges, and gives any maximum of the density on a bond between two like atoms of a non-metal or metalloid to those atoms.", "Electrons between the atoms, as in an electride, count as an atom's unless the density has a maximum there.", "The values leave out spin–orbit coupling."], "values": {"mean_charges_e": {"Ca": 1.46, "Ir": -1.13, "Sn": 0.73, "Ge": 0.3}, "charges_of_unlike_sites_e": {"Ir1": -0.87, "Ir2": -0.87, "Ir3": -1.4}, "mean_basin_volumes_Å3": {"Ca": 13.2, "Ir": 24.0, "Sn": 17.8, "Ge": 15.7}}, "structure": {"cell": {"a": 4.227, "c": 10.482}, "sites": [["Ca", "2g", 0, 0.5, 0.2386], ["Ir", "1a", 0, 0, 0], ["Ir", "1b", 0.5, 0.5, 0], ["Ir", "2g", 0, 0.5, 0.6417], ["Sn", "1c", 0.5, 0.5, 0.5], ["Ge", "1d", 0, 0, 0.5], ["Ge", "2g", 0, 0.5, 0.8756]], "relaxed_in": "r²SCAN", "starting_structure": "a calculated one from the Alexandria database"}, "ground_state": {"method": "r²SCAN", "program": "our DFT code", "energy_above_hull_meV_per_atom": 47, "magnetic_order": "none"}, "run_times": {"this_property": ["Our DFT code, r²SCAN single point with Bader charges (10 atoms, 486 k-points): 50 s on 4 vCPUs (AMD EPYC)."]}}